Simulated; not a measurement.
{"subject": "A step of wet etching: the Si–Ge bond of Si(GeH₃)(OH)F–GeH₃, attacked in water by peracetic acid, as an oxidant, with 3 further water molecules", "context": "The cluster is a free molecule that stands for one site of SiGe, with no lattice to hold it. The etchant is met in mixtures of HF, H₂O₂ and acetic acid. Clusters and etchants are crossed systematically, so this needn't be a workable etch, and one step's rate isn't a film's etch rate.", "cluster_smiles": "O[Si:1](F)([GeH3])[GeH3:2]", "etchant_smiles": "[OH:3][O:4]C(C)=O", "numbered_atoms": "1 is the centre, 2 leaves it, and 3 or an atom like it attacks, and parts from 4. Protons on N, O, S and halogens are free to move, so the names are of the starting forms.", "total_charge": 0, "method": {"search": "A learned potential (OrbMol-v2), with a correction for the solvent that we fitted to DFT, searched at random for the complexes, intermediates and saddles, with protons passing directly or by way of the other molecules. It kept only paths on which the named etchant breaks the named bond, though a water may bind the centre too, and which leave the cluster's other bonds whole. So an attack by another of the molecules, on another bond or on a capping group may be faster. Most of that search ran on a quicker network that we taught to copy the potential, which then refined the lowest. All structures are closed shells, so no path by way of radicals, or of the solid's own electrons and holes, was searched.", "structures_and_vibrations": "B3LYP-D4 in PySCF, in a C-PCM continuum of water with SMD's radii (but at least 2 Å for metals), then converged the lowest candidates, followed each saddle downhill to both its ends by relaxations in short steps, and gave the vibrations, by differences of its forces. Its basis is def2-SVP on H to F, and def2-TZVP on heavier atoms without the main groups' f functions, with diffuse functions on N, chalcogens and halogens. Every structure, vibration and energy here is from DFT or beyond. ", "energies": "Final energies are single points by PySCF, in the def2-TZVPD basis with density fitting, in SMD's continuum of water at 25 °C, with SMD18's radii for Br and I and at least 2 Å for each metal. Elements past Kr have def2's scalar-relativistic core potentials, and there is no other relativity, no spin–orbit coupling and no counterpoise correction. The second continuum is C-PCM, with 1.2 times the van der Waals radii (1.32 Å for H, and at least 2.4 Å for metals) and no surface tensions. The values in a vacuum are on the same structures. There most ions with two or more negative charges don't bind their last electrons, which only the basis holds in. CCSD(T) is a composite estimate of its basis limit in a vacuum, with ωB97M-V's solvation energy added: Hartree–Fock in quadruple zeta, MP2's correlation extrapolated from triple and quadruple zeta (both by PySCF), and Psi4's DLPNO-CCSD(T) less its local MP2 in triple zeta, with its normal cut-offs, but for a tight one on pairs and looser ones on triples. The bases are jun-cc-pV(n+d)Z for H, B to F and Al to Cl, cc-pwCVnZ for the d block, and aug-cc-pwCVnZ less its highest diffuse shell for the heavier p block, with core potentials from Cu on. The d block's outer cores and the heavier p block's d shells are correlated, and other cores are frozen. On 14 small reactions of ours, the local approximation was 0.014 eV (0.6% of their mean size) from canonical CCSD(T) on average, and at most 0.04 eV (3%), and bound every complex a little too weakly.", "charges_and_bond_orders": "Charges, Wiberg's bond orders (both in intrinsic atomic orbitals) and frontier levels are ωB97M-V's in SMD. Atoms are numbered by their lines in that point's own structure, and angles are in degrees.", "free_energies": "A free energy adds to each method's energy the zero-point and thermal terms of a rigid rotor and harmonic oscillator, with Grimme's free-rotor entropy for soft modes, at 1 mol/L. Each state is the lowest arrangement that was found for it, with no symmetry number or entropy of conformers, so values are for one bond. Changes of conformer and of hydrogen bonds, the moves of protons away from an intermediate's centre or within the reactants' and products' complexes, and a metal's uptake of water are all taken to be fast.", "barriers_and_rates": "The barrier is the largest rise in free energy along the path, from the separate reactants, their complex, or any intermediate that is reached before that rise's top. B3LYP-D4, with estimated thermal terms, judges which minima off the path are so reached. But where such a minimum seemed deep enough to raise the barrier, and its way in lay within about 30 kJ/mol of that top, ωB97M-V at 25 °C settles it for all methods. Every method's barrier is along the path that is lowest by ωB97M-V, which needn't be its own lowest. Rates are Eyring's, with no tunnelling or recrossing. The continuum is that of pure water at 25 °C at every temperature, which is a rough stand-in for a hot or concentrated bath, and its own entropy is counted in the energy. Bringing molecules together costs a gas's entropy here, so a barrier from the separate reactants probably grows too fast with temperature, by roughly 15 kJ/mol in 100 K, and these rates give no reliable activation energy."}, "known_errors": "These calculations missed their check against measurements, in every method. On 31 measured rates of molecules in water, ωB97M-V's barriers are 13 kJ/mol (17%) off on average, which is over a hundredfold in rate. It orders 49 of 53 clearly different pairs of molecules' rates rightly, but its differences are about as far off as the measured ones are large. Against 19 etch rates of Si, Ge and their compounds, each taken as one site's barrier, it's 27 kJ/mol (30%) off, and orders only 16 of 21 clear pairs rightly, so it doesn't predict selectivities. Its 22 activation energies are 30 kJ/mol (51%) too low on average. No molecule tested an oxidation, fluoride's attack on Si, or any bond of Si or Ge but Si–O, and nothing tested HfO₂, ZrO₂, a low-k film or any III–V compound but AlN. For bonds of Ge, ωB97M-V rightly makes SiGe slower than Si in TMAH, but with a barrier 40 kJ/mol (46%) too high. That of Ge in H₂O₂ is 57 (83%) too high, which wrongly makes it slower than Si there, though it really etches far faster. In our oxidations by peroxides, ωB97M-V is on average 14 kJ/mol (about 12% of the barrier) above CCSD(T) at 100 highest saddles whose O–O is over 1.7 Å, by up to 49, but on average level with it at 292 shorter ones. So a barrier with a long O–O is probably too high, and its choice between two mechanisms with unlike O–O lengths is unreliable. The products' complex is the lowest oxidised form that was found, which may lie further steps beyond the last saddle. In our own tests, three new searches in place of the one, with an earlier and less thorough way of following them up, moved 102 barriers by 4 kJ/mol (6%) on average, 13 of them by over 10, and by at most 26. Converging and vibrating the structures again in a triple-zeta basis on every atom moved 21 smaller cases' barriers by 1.2 kJ/mol (1.4%) on average, and by at most 4. The forces leave out the grid's response. Adding it, on a finer grid, moved 34 structures' free energies by 0.3 kJ/mol on average (0.4% of a typical barrier), and by at most 3.", "separate_reactants": {"about": "The zero of every level is the cluster alone at 1 mol/L, and the etchant together with its waters at 1 mol/L, each in the continuum.", "cluster": {"centre": "Si2", "centre's_charge": 1.18, "centre's_neighbours": [{"atoms": "Si2–Ge5", "group": "GeH₃, which leaves", "length_ang": 2.391, "bond_order": 0.94, "charge": 0.19}, {"atoms": "Si2–O1", "group": "OH", "length_ang": 1.651, "bond_order": 0.79, "charge": -0.9, "hydrogen_bonds_accepted": 0, "angle_from_the_leaving_atom": 107}, {"atoms": "Si2–F3", "group": "F", "length_ang": 1.643, "bond_order": 0.59, "charge": -0.6, "hydrogen_bonds_accepted": 0, "angle_from_the_leaving_atom": 107}, {"atoms": "Si2–Ge4", "group": "GeH₃", "length_ang": 2.397, "bond_order": 0.93, "charge": 0.17, "angle_from_the_leaving_atom": 117}], "highest_filled_eV": -9.222, "lowest_empty_eV": 0.92}, "etchant_with_its_waters": {"molecules": "C₂H₄O₃ + 3 H₂O", "highest_filled_eV": -11.032}}, "mechanism": "oxidation in several steps", "lowest_path_found": [{"point": "the reactants' complex", "molecules": "Ge₂SiH₇OF + C₂H₄O₃ + 3 H₂O", "free_energy_at_25_C_kJ_per_mol": {"ωB97M-V": 20.5, "PBE0-D3(BJ)": 17.2, "r²SCAN-D4": 16.6, "LC-ωPBE-D3(BJ)": 18.6, "ωB97M-V in C-PCM": 31.8}, "energy_without_thermal_terms_by_ωB97M-V_kJ_per_mol": -42.0, "centre": "Si2", "centre's_charge": 1.17, "centre's_neighbours": [{"atoms": "Si2–Ge5", "group": "GeH₃, which leaves", "length_ang": 2.398, "bond_order": 0.94, "charge": 0.18}, {"atoms": "Si2–O1", "group": "OH", "length_ang": 1.644, "bond_order": 0.8, "charge": -0.89, "hydrogen_bonds_accepted": 1, "angle_from_the_leaving_atom": 108}, {"atoms": "Si2–F3", "group": "F", "length_ang": 1.646, "bond_order": 0.59, "charge": -0.6, "hydrogen_bonds_accepted": 0, "angle_from_the_leaving_atom": 105}, {"atoms": "Si2–Ge4", "group": "GeH₃", "length_ang": 2.402, "bond_order": 0.93, "charge": 0.17, "angle_from_the_leaving_atom": 120}]}, {"point": "saddle 1", "what": "Between the two ends of its descents, Si2–O6 forms and H21 moves from O6 to O13.", "unstable_mode_per_cm": "169i", "that_mode_mostly_changes": ["O6–H21", "O13–H21", "Si2–O6"], "free_energy_at_25_C_kJ_per_mol": {"ωB97M-V": 47.9, "PBE0-D3(BJ)": 44.7, "r²SCAN-D4": 35.2, "LC-ωPBE-D3(BJ)": 48.0, "ωB97M-V in C-PCM": 56.0}, "energy_without_thermal_terms_by_ωB97M-V_kJ_per_mol": -12.4, "centre": "Si2", "centre's_charge": 1.17, "centre's_neighbours": [{"atoms": "Si2–Ge5", "group": "GeH₃, which leaves", "length_ang": 2.398, "bond_order": 0.92, "charge": 0.17}, {"atoms": "Si2–O1", "group": "OH", "length_ang": 1.673, "bond_order": 0.72, "charge": -0.88, "hydrogen_bonds_accepted": 1, "angle_from_the_leaving_atom": 117}, {"atoms": "Si2–F3", "group": "F", "length_ang": 1.689, "bond_order": 0.51, "charge": -0.64, "hydrogen_bonds_accepted": 0, "angle_from_the_leaving_atom": 98}, {"atoms": "Si2–Ge4", "group": "GeH₃", "length_ang": 2.402, "bond_order": 0.9, "charge": 0.16, "angle_from_the_leaving_atom": 122}, {"atoms": "Si2–O6", "group": "O(O)", "length_ang": 2.194, "bond_order": 0.26, "charge": -0.48, "hydrogen_bonds_accepted": 1, "angle_from_the_leaving_atom": 86}], "other_changing_bonds": [{"atoms": "O6–H21", "length_ang": 1.337, "bond_order": 0.32}, {"atoms": "O13–H21", "length_ang": 1.112, "bond_order": 0.52}]}, {"point": "intermediate 1", "what": "an adduct", "molecules": "Ge₂SiC₂H₁₀O₄F⁻ + H₃O⁺ + 2 H₂O", "free_energy_at_25_C_kJ_per_mol": {"ωB97M-V": 41.6, "PBE0-D3(BJ)": 42.2, "r²SCAN-D4": 27.5, "LC-ωPBE-D3(BJ)": 46.7, "ωB97M-V in C-PCM": 45.7}, "energy_without_thermal_terms_by_ωB97M-V_kJ_per_mol": -26.0, "centre": "Si2", "centre's_charge": 1.22, "centre's_neighbours": [{"atoms": "Si2–Ge5", "group": "GeH₃, which leaves", "length_ang": 2.415, "bond_order": 0.86, "charge": 0.14}, {"atoms": "Si2–O1", "group": "OH", "length_ang": 1.71, "bond_order": 0.66, "charge": -0.84, "hydrogen_bonds_accepted": 1, "angle_from_the_leaving_atom": 121}, {"atoms": "Si2–F3", "group": "F", "length_ang": 1.74, "bond_order": 0.46, "charge": -0.65, "hydrogen_bonds_accepted": 0, "angle_from_the_leaving_atom": 90}, {"atoms": "Si2–Ge4", "group": "GeH₃", "length_ang": 2.402, "bond_order": 0.89, "charge": 0.14, "angle_from_the_leaving_atom": 124}, {"atoms": "Si2–O6", "group": "O(O)", "length_ang": 1.837, "bond_order": 0.47, "charge": -0.51, "hydrogen_bonds_accepted": 1, "angle_from_the_leaving_atom": 84}]}, {"point": "saddle 2", "what": "Between the two ends of its descents, Ge5–O6 forms, Si2–Ge5 breaks and O6–O7 breaks.", "unstable_mode_per_cm": "463i", "that_mode_mostly_changes": ["O6–O7", "Ge5–O6"], "free_energy_at_25_C_kJ_per_mol": {"ωB97M-V": 65.6, "PBE0-D3(BJ)": 54.5, "r²SCAN-D4": 19.1, "LC-ωPBE-D3(BJ)": 83.6, "ωB97M-V in C-PCM": 70.0}, "energy_without_thermal_terms_by_ωB97M-V_kJ_per_mol": 1.8, "centre": "Si2", "centre's_charge": 1.29, "centre's_neighbours": [{"atoms": "Si2–Ge5", "group": "GeH₃, which leaves", "length_ang": 2.486, "bond_order": 0.71, "charge": 0.18}, {"atoms": "Si2–O1", "group": "OH", "length_ang": 1.704, "bond_order": 0.66, "charge": -0.84, "hydrogen_bonds_accepted": 1, "angle_from_the_leaving_atom": 125}, {"atoms": "Si2–F3", "group": "F", "length_ang": 1.716, "bond_order": 0.48, "charge": -0.64, "hydrogen_bonds_accepted": 0, "angle_from_the_leaving_atom": 87}, {"atoms": "Si2–Ge4", "group": "GeH₃", "length_ang": 2.394, "bond_order": 0.89, "charge": 0.14, "angle_from_the_leaving_atom": 120}, {"atoms": "Si2–O6", "group": "O(O)", "length_ang": 1.746, "bond_order": 0.57, "charge": -0.53, "hydrogen_bonds_accepted": 1, "angle_from_the_leaving_atom": 74}], "other_changing_bonds": [{"atoms": "Ge5–O6", "length_ang": 2.616, "bond_order": 0.15}, {"atoms": "O6–O7", "length_ang": 1.631, "bond_order": 0.73}]}, {"point": "the products' complex", "molecules": "Ge₂SiH₇O₂F + C₂H₄O₂ + 3 H₂O", "free_energy_at_25_C_kJ_per_mol": {"ωB97M-V": -460.7, "PBE0-D3(BJ)": -442.9, "r²SCAN-D4": -449.1, "LC-ωPBE-D3(BJ)": -456.9, "ωB97M-V in C-PCM": -450.5}, "energy_without_thermal_terms_by_ωB97M-V_kJ_per_mol": -530.1, "centre": "Si2", "centre's_charge": 1.61, "centre's_neighbours": [{"atoms": "Si2–Ge5", "group": "GeH₃(O), which leaves", "length_ang": 3.216, "bond_order": 0, "charge": 0.82}, {"atoms": "Si2–O1", "group": "OH", "length_ang": 1.627, "bond_order": 0.8, "charge": -0.93, "hydrogen_bonds_accepted": 0}, {"atoms": "Si2–F3", "group": "F", "length_ang": 1.629, "bond_order": 0.6, "charge": -0.59, "hydrogen_bonds_accepted": 0}, {"atoms": "Si2–Ge4", "group": "GeH₃", "length_ang": 2.389, "bond_order": 0.89, "charge": 0.14}, {"atoms": "Si2–O6", "group": "O(Ge)", "length_ang": 1.628, "bond_order": 0.77, "charge": -0.96, "hydrogen_bonds_accepted": 1}]}], "barrier": {"at_25_C_kJ_per_mol": {"ωB97M-V": 65.6, "PBE0-D3(BJ)": 54.5, "r²SCAN-D4": 35.2, "LC-ωPBE-D3(BJ)": 83.6, "ωB97M-V in C-PCM": 70.0}, "range_over_the_methods_kJ_per_mol": 48.4, "that_range_as_percent_of_ωB97M-V's_barrier": 74, "by_ωB97M-V_it_runs": "from the separate reactants to saddle 2", "its_parts_by_ωB97M-V_kJ_per_mol": {"energy_in_a_vacuum": -0.8, "the_continuum": 2.6, "zero_point_energy": 5.1, "thermal_enthalpy": -2.2, "minus_T_times_entropy": 60.9}, "the_same_rise_by_the_structures'_B3LYP-D4_kJ_per_mol": 46.5}, "rates": [{"celsius": 25, "barrier_by_ωB97M-V_kJ_per_mol": 65.6, "log10_of_the_rate_per_second_with_1_mol_per_L_of_etchant": {"ωB97M-V": 1.3, "PBE0-D3(BJ)": 3.2, "r²SCAN-D4": 6.6, "LC-ωPBE-D3(BJ)": -1.9, "ωB97M-V in C-PCM": 0.5}, "log10_of_the_dilute_rate_constant_from_the_separate_reactants_by_ωB97M-V_L_per_mol_s": 1.3}, {"celsius": 80, "barrier_by_ωB97M-V_kJ_per_mol": 77.0, "log10_of_the_rate_per_second_with_1_mol_per_L_of_etchant": {"ωB97M-V": 1.5, "PBE0-D3(BJ)": 3.1, "r²SCAN-D4": 5.9, "LC-ωPBE-D3(BJ)": -1.2, "ωB97M-V in C-PCM": 0.8}}], "another_path": {"mechanism": "oxidation in several steps", "points": ["the reactants' complex", "saddle 1", "intermediate 1", {"point": "saddle 3", "what": "Between the two ends of its descents, H30 moves from O13 to O1.", "unstable_mode_per_cm": "331i", "that_mode_mostly_changes": ["O13–H30", "O1–H30"], "free_energy_at_25_C_kJ_per_mol": {"ωB97M-V": 43.8, "PBE0-D3(BJ)": 40.2, "r²SCAN-D4": 29.1, "LC-ωPBE-D3(BJ)": 45.4, "ωB97M-V in C-PCM": 48.5}, "energy_without_thermal_terms_by_ωB97M-V_kJ_per_mol": -13.1, "centre": "Si2", "centre's_charge": 1.18, "centre's_neighbours": [{"atoms": "Si2–Ge5", "group": "GeH₃, which leaves", "length_ang": 2.404, "bond_order": 0.91, "charge": 0.15}, {"atoms": "Si2–O1", "group": "OH₂", "length_ang": 1.746, "bond_order": 0.58, "charge": -0.74, "hydrogen_bonds_accepted": 0, "angle_from_the_leaving_atom": 116}, {"atoms": "Si2–F3", "group": "F", "length_ang": 1.742, "bond_order": 0.44, "charge": -0.62, "hydrogen_bonds_accepted": 1, "angle_from_the_leaving_atom": 93}, {"atoms": "Si2–Ge4", "group": "GeH₃", "length_ang": 2.41, "bond_order": 0.88, "charge": 0.18, "angle_from_the_leaving_atom": 126}, {"atoms": "Si2–O6", "group": "O(O)", "length_ang": 1.834, "bond_order": 0.51, "charge": -0.55, "hydrogen_bonds_accepted": 0, "angle_from_the_leaving_atom": 95}], "other_changing_bonds": [{"atoms": "O1–H30", "length_ang": 1.155, "bond_order": 0.46}, {"atoms": "O13–H30", "length_ang": 1.264, "bond_order": 0.36}]}, {"point": "intermediate 2", "what": "an adduct", "molecules": "Ge₂SiC₂H₁₁O₄F + 3 H₂O", "free_energy_at_25_C_kJ_per_mol": {"ωB97M-V": 37.0, "PBE0-D3(BJ)": 39.4, "r²SCAN-D4": 27.3, "LC-ωPBE-D3(BJ)": 39.8, "ωB97M-V in C-PCM": 41.3}, "energy_without_thermal_terms_by_ωB97M-V_kJ_per_mol": -17.1, "centre": "Si2", "centre's_charge": 1.19, "centre's_neighbours": [{"atoms": "Si2–Ge5", "group": "GeH₃, which leaves", "length_ang": 2.408, "bond_order": 0.88, "charge": 0.17}, {"atoms": "Si2–O1", "group": "OH₂", "length_ang": 1.76, "bond_order": 0.56, "charge": -0.71, "hydrogen_bonds_accepted": 0, "angle_from_the_leaving_atom": 119}, {"atoms": "Si2–F3", "group": "F", "length_ang": 1.724, "bond_order": 0.47, "charge": -0.65, "hydrogen_bonds_accepted": 0, "angle_from_the_leaving_atom": 91}, {"atoms": "Si2–Ge4", "group": "GeH₃", "length_ang": 2.399, "bond_order": 0.91, "charge": 0.16, "angle_from_the_leaving_atom": 127}, {"atoms": "Si2–O6", "group": "O(O)", "length_ang": 1.819, "bond_order": 0.5, "charge": -0.52, "hydrogen_bonds_accepted": 1, "angle_from_the_leaving_atom": 85}], "imaginary_modes_counted_as_real_per_cm": ["38i"]}, {"point": "saddle 4", "what": "Between the two ends of its descents, Si2–O7 forms, Ge5–O6 forms, Si2–Ge5 breaks and O6–O7 breaks.", "unstable_mode_per_cm": "477i", "that_mode_mostly_changes": ["O6–O7", "Ge5–O6"], "free_energy_at_25_C_kJ_per_mol": {"ωB97M-V": 71.4, "PBE0-D3(BJ)": 59.4, "r²SCAN-D4": 23.8, "LC-ωPBE-D3(BJ)": 89.3, "ωB97M-V in C-PCM": 77.7}, "energy_without_thermal_terms_by_ωB97M-V_kJ_per_mol": 20.9, "centre": "Si2", "centre's_charge": 1.28, "centre's_neighbours": [{"atoms": "Si2–Ge5", "group": "GeH₃, which leaves", "length_ang": 2.489, "bond_order": 0.7, "charge": 0.21}, {"atoms": "Si2–O1", "group": "OH₂", "length_ang": 1.747, "bond_order": 0.56, "charge": -0.72, "hydrogen_bonds_accepted": 0, "angle_from_the_leaving_atom": 123}, {"atoms": "Si2–F3", "group": "F", "length_ang": 1.701, "bond_order": 0.49, "charge": -0.63, "hydrogen_bonds_accepted": 0, "angle_from_the_leaving_atom": 88}, {"atoms": "Si2–Ge4", "group": "GeH₃", "length_ang": 2.389, "bond_order": 0.91, "charge": 0.16, "angle_from_the_leaving_atom": 124}, {"atoms": "Si2–O6", "group": "O(O)", "length_ang": 1.724, "bond_order": 0.62, "charge": -0.55, "hydrogen_bonds_accepted": 1, "angle_from_the_leaving_atom": 74}, {"atoms": "Si2–O7", "group": "O(C)(O)", "length_ang": 2.834, "bond_order": 0.05, "charge": -0.35, "hydrogen_bonds_accepted": 0, "angle_from_the_leaving_atom": 106}], "other_changing_bonds": [{"atoms": "Ge5–O6", "length_ang": 2.602, "bond_order": 0.17}, {"atoms": "O6–O7", "length_ang": 1.662, "bond_order": 0.7}]}, "the products' complex"], "barrier_at_25_C_kJ_per_mol": {"ωB97M-V": 71.4, "PBE0-D3(BJ)": 59.4, "r²SCAN-D4": 35.2, "LC-ωPBE-D3(BJ)": 89.3, "ωB97M-V in C-PCM": 77.7}}, "net_reaction": {"about": "That bond's reaction with the neutral reagent, between separate molecules in the continuum with no explicit water, each at 1 mol/L but for water, which is pure. The path's own products may differ from these, as by taking up water. Against eight measured equilibria, ωB97M-V's net reactions are 28 kJ/mol (109%) too favourable for the four in which HF replaces a borate's OH, and 6 (47%) off on average for the rest.", "smiles": "CC(=O)OO + O[Si](F)([GeH3])[GeH3] >> CC(=O)O + O[Si](F)([GeH3])[O][GeH3]", "free_energy_at_25_C_kJ_per_mol": {"ωB97M-V": -478.2, "PBE0-D3(BJ)": -454.7, "r²SCAN-D4": -459.7, "LC-ωPBE-D3(BJ)": -473.2, "CCSD(T)": -482.7, "ωB97M-V in C-PCM": -473.3}, "energy_without_thermal_terms_by_ωB97M-V_kJ_per_mol": -483.0}, "starts_in_the_search": 7350, "series": ["Si(GeH₃)–GeH₃, with OH or F on the centre, in which what changes is the number of F groups on the centre", "Si(GeH₃)(OH)F–GeH₃ with each etchant"], "structures_ang": {"the separate cluster": ["O -0.733 1.894 -0.470", "Si 0.083 0.459 -0.514", "F 0.905 0.418 -1.935", "Ge -1.405 -1.421 -0.550", "Ge 1.706 0.531 1.242", "H -1.538 2.001 -1.001", "H -0.617 -2.720 -0.807", "H -2.462 -1.249 -1.660", "H -2.124 -1.539 0.808", "H 0.994 0.594 2.606", "H 2.611 1.770 1.087", "H 2.579 -0.737 1.195"], "the reactants' complex": ["O 0.329 -1.621 1.503", "Si 0.613 -2.001 -0.071", "F 0.743 -3.640 -0.152", "Ge -1.265 -1.506 -1.484", "Ge 2.789 -1.186 -0.664", "O -0.026 2.162 1.043", "O 0.467 1.662 -0.206", "C -0.133 2.253 -1.259", "C 0.455 1.747 -2.543", "O -1.004 3.089 -1.146", "O 1.342 0.645 2.640", "O -2.158 -1.410 2.261", "O -2.636 1.103 1.348", "H 0.539 1.601 1.682", "H -1.817 -0.090 -1.254", "H -2.390 -2.523 -1.198", "H -0.856 -1.641 -2.965", "H 3.853 -2.192 -0.173", "H 2.913 -1.059 -2.194", "H 3.076 0.184 -0.027", "H -2.974 0.996 0.446", "H -0.356 1.606 -3.270", "H 1.008 0.811 -2.401", "H 1.141 2.518 -2.928", "H 1.077 -0.237 2.284", "H 2.294 0.713 2.468", "H -2.275 -1.415 3.223", "H -0.626 -1.581 1.836", "H -2.381 -0.486 1.970", "H -1.744 1.498 1.229"], "saddle 1": ["O -0.446 0.068 -1.639", "Si -1.565 -0.294 -0.448", "F -2.902 -0.052 -1.450", "Ge -2.187 1.436 1.099", "Ge -1.939 -2.614 0.033", "O 0.131 -0.436 0.937", "O 0.935 -1.629 1.045", "C 1.818 -1.810 0.051", "C 2.616 -3.061 0.256", "O 1.931 -1.049 -0.895", "O 0.734 3.512 0.105", "O -0.180 2.718 -2.297", "O 1.677 1.441 1.224", "H 0.475 -0.186 -1.403", "H -1.137 1.841 2.150", "H -2.587 2.709 0.316", "H -3.446 0.968 1.868", "H -0.874 -3.517 -0.630", "H -3.317 -3.064 -0.504", "H -1.914 -2.904 1.549", "H 0.975 0.591 1.088", "H 2.365 -3.758 -0.559", "H 2.406 -3.531 1.224", "H 3.684 -2.811 0.175", "H -0.018 3.834 0.626", "H 0.354 3.267 -0.785", "H -0.327 1.755 -2.134", "H -1.053 3.073 -2.524", "H 2.504 1.217 0.763", "H 1.285 2.285 0.758"], "intermediate 1": ["O -1.743 -0.189 1.256", "Si -1.858 0.000 -0.439", "F -3.592 -0.105 -0.356", "Ge -1.712 -2.022 -1.727", "Ge -2.043 2.198 -1.423", "O -0.055 0.342 -0.521", "O 0.726 -0.757 0.043", "C 1.928 -0.928 -0.525", "C 2.282 -0.134 -1.736", "O 2.652 -1.745 0.032", "O 0.230 0.341 2.798", "O 1.856 -1.661 2.767", "O 1.139 2.124 1.183", "H -2.589 -0.362 1.696", "H -2.808 -2.075 -2.820", "H -0.360 -2.222 -2.452", "H -1.932 -3.280 -0.848", "H -2.899 3.109 -0.509", "H -2.793 2.113 -2.775", "H -0.721 2.953 -1.696", "H 0.713 2.992 1.263", "H 1.509 -0.259 -2.507", "H 3.260 -0.461 -2.106", "H 2.315 0.935 -1.475", "H -0.577 0.073 2.222", "H 0.892 -0.443 2.792", "H 2.643 -1.531 3.320", "H 2.194 -1.790 1.853", "H 0.656 1.106 2.264", "H 0.690 1.677 0.426"], "saddle 2": ["O -1.761 -0.337 1.289", "Si -1.884 -0.084 -0.391", "F -3.591 0.076 -0.310", "Ge -1.924 -2.085 -1.704", "Ge -1.839 2.138 -1.504", "O -0.197 0.333 -0.561", "O 0.797 -0.810 0.044", "C 1.995 -0.809 -0.501", "C 2.255 0.014 -1.723", "O 2.848 -1.511 0.054", "O 0.231 0.247 2.810", "O 1.998 -1.623 2.736", "O 1.055 2.084 1.212", "H -2.600 -0.496 1.748", "H -2.784 -1.890 -2.977", "H -0.528 -2.546 -2.178", "H -2.558 -3.270 -0.934", "H -2.600 3.121 -0.580", "H -2.668 1.981 -2.803", "H -0.505 2.807 -1.890", "H 0.624 2.946 1.320", "H 1.506 -0.210 -2.495", "H 3.267 -0.188 -2.093", "H 2.155 1.080 -1.471", "H -0.568 -0.051 2.245", "H 0.937 -0.500 2.789", "H 2.757 -1.444 3.313", "H 2.364 -1.669 1.821", "H 0.614 1.037 2.282", "H 0.604 1.658 0.449"], "the products' complex": ["O 1.654 -2.012 0.426", "Si 1.353 -1.276 -0.993", "F 2.645 -1.695 -1.894", "Ge -0.590 -2.067 -2.134", "Ge 1.138 1.799 -1.912", "O 1.399 0.342 -0.817", "O -1.246 1.620 1.145", "C -1.923 0.734 0.448", "C -2.739 1.326 -0.664", "O -1.880 -0.478 0.670", "O 0.380 0.779 2.976", "O 2.647 1.244 1.519", "O -0.233 -1.837 2.307", "H 0.967 -2.002 1.149", "H -1.383 -3.027 -1.229", "H -0.168 -2.840 -3.401", "H -1.508 -0.909 -2.560", "H 2.524 2.133 -2.476", "H 0.591 2.873 -0.971", "H 0.142 1.354 -2.988", "H 2.279 0.902 0.674", "H -2.055 1.597 -1.484", "H -3.239 2.245 -0.329", "H -3.469 0.597 -1.035", "H -0.642 1.214 1.867", "H 0.273 -0.196 2.984", "H 1.256 0.934 2.540", "H 3.396 0.663 1.718", "H -0.938 -1.388 1.774", "H -0.633 -2.631 2.692"], "saddle 3": ["O -1.225 -0.873 0.125", "Si 0.312 -0.811 0.949", "F -0.485 0.106 2.197", "Ge 0.862 -2.593 2.477", "Ge 1.758 1.013 0.349", "O 1.014 -1.969 -0.288", "O 1.371 -1.418 -1.598", "C 0.415 -1.539 -2.528", "C 0.928 -1.175 -3.886", "O -0.724 -1.907 -2.279", "O -0.753 2.785 2.719", "O -1.540 3.131 0.137", "O -2.884 0.887 0.137", "H -1.206 -1.352 -0.745", "H 2.331 -2.449 2.936", "H -0.021 -2.528 3.744", "H 0.712 -4.007 1.875", "H 3.154 0.534 -0.109", "H 1.975 1.983 1.532", "H 1.166 1.850 -0.810", "H -2.396 1.774 0.081", "H 1.873 -0.622 -3.832", "H 1.091 -2.113 -4.442", "H 0.162 -0.590 -4.413", "H 0.120 3.155 2.924", "H -0.598 1.823 2.619", "H -0.750 3.010 -0.414", "H -1.203 3.109 1.070", "H -3.438 0.821 -0.658", "H -2.020 -0.035 0.131"], "intermediate 2": ["O -1.153 0.024 1.100", "Si -1.192 0.273 -0.642", "F -2.912 0.268 -0.527", "Ge -1.182 -1.746 -1.937", "Ge -1.215 2.525 -1.497", "O 0.616 0.472 -0.629", "O 1.303 -0.736 -0.192", "C 2.396 -1.005 -0.936", "C 3.025 -2.291 -0.486", "O 2.782 -0.301 -1.846", "O 0.682 0.697 2.686", "O -3.282 -0.204 2.530", "O 2.046 2.236 0.932", "H -2.016 -0.077 1.635", "H -1.415 -2.985 -1.039", "H -2.330 -1.736 -2.973", "H 0.131 -1.988 -2.714", "H -1.993 3.439 -0.521", "H -1.981 2.556 -2.840", "H 0.164 3.173 -1.741", "H 1.548 1.748 0.236", "H 2.729 -3.076 -1.201", "H 2.696 -2.581 0.519", "H 4.118 -2.186 -0.520", "H -0.358 0.275 1.732", "H 1.263 1.310 2.161", "H -3.368 -1.095 2.910", "H -4.079 -0.087 1.988", "H 1.249 -0.051 2.932", "H 1.726 3.149 0.878"], "saddle 4": ["O -1.145 -0.032 1.123", "Si -1.173 0.242 -0.602", "F -2.852 0.504 -0.520", "Ge -1.338 -1.792 -1.845", "Ge -0.954 2.499 -1.629", "O 0.517 0.571 -0.685", "O 1.467 -0.674 -0.130", "C 2.380 -1.014 -1.020", "C 3.180 -2.210 -0.554", "O 2.552 -0.464 -2.098", "O 0.729 0.536 2.688", "O -3.208 -0.601 2.537", "O 2.010 2.213 1.007", "H -1.995 -0.244 1.652", "H -2.075 -1.539 -3.179", "H 0.023 -2.433 -2.184", "H -2.172 -2.836 -1.066", "H -1.638 3.483 -0.651", "H -1.804 2.428 -2.919", "H 0.427 3.067 -1.999", "H 1.500 1.785 0.284", "H 4.206 -2.130 -0.938", "H 2.711 -3.110 -0.985", "H 3.182 -2.306 0.540", "H -0.344 0.192 1.770", "H 0.370 0.982 3.471", "H -3.558 -1.479 2.311", "H -3.951 0.007 2.394", "H 1.257 1.225 2.201", "H 1.699 3.131 1.025"]}, "run_times": ["search by a learned potential (OrbMol-v2) plus a model of solvation (30 atoms): 846 s on 32 vCPUs (Intel Xeon).", "convergence of saddles, with the descents to their ends, by B3LYP-D4 in C-PCM water, in PySCF, 4 runs (30 atoms): 786 to 1,936 s each on 16 vCPUs (AMD EPYC, Intel Xeon).", "relaxation of the lowest candidates by B3LYP-D4 in C-PCM water, in PySCF, 4 runs (30 atoms): 588 to 876 s each on 16 vCPUs (AMD EPYC, Intel Xeon).", "vibrations by B3LYP-D4 in C-PCM water, in PySCF, 8 runs (30 atoms): 752 to 1,191 s each on 32 vCPUs (AMD EPYC, Intel Xeon).", "search by a learned potential (OrbMol-v2) plus a model of solvation, 3 runs (12 to 18 atoms): 94 to 634 s each on 16 vCPUs (AMD EPYC).", "relaxation of the lowest candidates by B3LYP-D4 in C-PCM water, in PySCF, 5 runs (8 to 18 atoms): 30 to 246 s each on 4 vCPUs (AMD EPYC, Intel Xeon).", "vibrations by B3LYP-D4 in C-PCM water, in PySCF, 3 runs (12 to 18 atoms): 107 to 214 s each on 16 vCPUs (AMD EPYC, Intel Xeon).", "search by a learned potential (OrbMol-v2) plus a model of solvation, 2 runs (8 to 9 atoms): 22 to 279 s each on 4 vCPUs (AMD EPYC).", "vibrations by B3LYP-D4 in C-PCM water, in PySCF, 2 runs (8 to 9 atoms): 50 to 58 s each on 4 vCPUs (AMD EPYC).", "def2-TZVPD single points in PySCF, in four functionals in SMD water, and in ωB97M-V also in C-PCM and a vacuum, 8 runs (30 atoms): 928 to 1,443 s each on 8 vCPUs (AMD EPYC, Intel Xeon).", "def2-TZVPD single points in PySCF, in four functionals in SMD water, and in ωB97M-V also in C-PCM and a vacuum, 5 runs (8 to 18 atoms): 44 to 325 s each on 4 vCPUs (AMD EPYC)."]}